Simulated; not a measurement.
{"formula": "Al4SnO7", "space_group": "Pmn2_1", "property": "surface energy and band edges", "of": {"face": "(1 1 0)", "termination": "Al, with O at 0.09 Å beneath it as cut"}, "method": {"name": "r²SCAN on a slab, with HSE06 for the band edges that are marked so", "program": "dft", "known_error": "In our tests on ten faces, ionisation energies were on average 0.4 eV off in HSE06 and 0.8 in r²SCAN, and up to 1.1 and 1.7 too low (MgO), and seven faces' affinities 0.3 and 0.4 eV off on average, and up to 0.9 and 1.2; the surface energy is untested."}, "notes": ["The cut parts groups that share a corner in the crystal, and leaves the bridging O on only one of them. Such a face may bond again in a way that wasn't found, and lie much lower.", "The band edges are the crystal's own, and leave out the face's states in the gap.", "The cut breaks 8.8 Al–O (1.76 to 1.80 Å) bonds per nm², for the two new faces together.", "The slab is bare and stoichiometric. A learned potential (PET-OMat) chose its cut and starting positions, from which r²SCAN relaxed it, with its middle held. A reconstruction may have been missed.", "The values leave out spin–orbit coupling.", "The remaining notes are on the crystal's structure and ground state.", "The gap in r²SCAN is typically 20 to 30% too narrow, by our tests."], "caution": "Some of these results are doubtful; see the notes after them.", "structure": {"cell": {"a": 12.64, "b": 5.177, "c": 4.966}, "sites": [["Al", "4b", 0.1207, 0.1699, 0], ["Al", "4b", 0.2443, 0.6732, 0.0139], ["Sn", "2a", 0, 0.6663, 0.3401], ["O", "2a", 0, 0.3104, 0.1005], ["O", "4b", 0.1237, 0.8375, 0.0835], ["O", "4b", 0.1479, 0.1957, 0.6646], ["O", "4b", 0.2199, 0.3643, 0.1676]], "relaxed_in": "r²SCAN", "starting_structure": "a calculated one from the Alexandria database", "slab": {"atoms": 120, "thickness_A": 24.0, "surface_cell": {"a": 4.97, "b": 13.66, "gamma": 90.0}}}, "values": {"surface_energy_J_per_m2": 1.23, "ionisation_energy_eV": 7.08, "electron_affinity_eV": 3.11, "ionisation_energy_hse06_eV": 7.56, "electron_affinity_hse06_eV": 2.9, "gap_at_face_eV": 3.76, "empty_surface_states_below_conduction_bottom_eV": 0.2, "tensile_surface_stress_averaged_over_directions_N_per_m": -0.3, "outer_atoms_move_out_from_slab_middle_A": {"Al": -1.24}}, "ground_state": {"method": "r²SCAN", "program": "dft", "energy_above_hull_meV_per_atom": 110, "magnetic_order": "none"}, "notes_on_the_results": {"notes": ["Relaxing forms new Al–O bonds of 1.78 Å in place of severed ones.", "It moves Al atoms by up to 1.7 Å, so the values are of a face that has rearranged, and may no longer end as it was cut.", "Another cut of this face gives 1.3 J/m²."]}, "run_times": {"this_property": ["The learned potential PET-OMat, first guess at the structure, which DFT may not use (24 atoms): 13 s on 4 vCPUs (AMD EPYC).", "The learned potential PET-OMat, screening and relaxations of candidate slabs, 5 runs: from 2.5 min (at most 128 atoms, 1 face) to 9.8 min (at most 128 atoms, 13 faces) on 16 vCPUs (AMD EPYC), summing to 25 min.", "r²SCAN single point, 17 runs: from 8 s (72 atoms, 3 k-points, cell with vacuum) to 4.3 min (120 atoms, 44 k-points, cell with vacuum) on 16 vCPUs (AMD EPYC), summing to 13 min.", "r²SCAN single point, 7 runs: from 13 s (24 atoms, 9 k-points, cell with vacuum) to 39 s (48 atoms, 24 k-points) on 4 vCPUs (AMD EPYC), summing to 2.8 min.", "r²SCAN relaxation in a fixed cell, 10 runs (cell with vacuum): from 14 s (24 atoms, 16 k-points, 5 steps) to 82 s (120 atoms, 8 k-points, 7 steps) on 16 vCPUs (AMD EPYC), summing to 7.3 min.", "r²SCAN single point with band energies, 5 runs (cell with vacuum): from 55 s (48 atoms, 20 k-points, bands at 38 k-points) to 2.1 min (120 atoms, 10 k-points, bands at 18 k-points) on 16 vCPUs (AMD EPYC), summing to 8.1 min.", "r²SCAN single point with band energies, 2 runs (24 atoms, bands at 1 k-point): 11 s (18 k-points) and 13 s (30 k-points) on 4 vCPUs (AMD EPYC).", "HSE06 single point with band energies (24 atoms, 18 k-points, bands at 1 k-point): 20 s on 16 vCPUs (AMD EPYC).", "HSE06 single point, 5 runs (cell with vacuum): from 19 s (24 atoms, 9 k-points) to 83 s (72 atoms, 3 k-points) on 16 vCPUs (AMD EPYC), summing to 4.3 min.", "Together these used 16 vCPU-hours.", "These runs were for 6 cuts of its faces together."]}}